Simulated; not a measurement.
{"formula": "In2SeS2", "space_group": "I4_1md", "property": "Seebeck coefficient against doping and temperature", "of": {"carriers": "electrons"}, "method": {"name": "Boltzmann equation at a constant relaxation time, on r²SCAN's bands with spin–orbit coupling and without rVV10", "program": "The DFT code and BoltzTraP2 26.3.1"}, "notes": ["BoltzTraP2 interpolated the bands from 61 k-points that symmetry leaves distinct, and misses further points near the edges by about 1 meV.", "Each mass is that of one parabolic band with as many electrons and the same conductivity or Seebeck coefficient.", "The values without an axis are for grains of all orientations side by side.", "While one sign of carrier conducts, the coefficient depends on how the relaxation time changes with energy, and not on its length. The second set of values has scattering in proportion to the density of states, which in doped crystals missed measurements by more, nearly always falling short, and sometimes had the wrong sign.", "The highest power factor is sought among the dopings of 10¹⁷ to 10²¹ per cm³ that give the coefficient the carriers' own sign, and leave the Fermi level within 0.5 eV of the gap.", "Doping only moves the Fermi level in the static crystal's bands, which is crude at 10²¹ per cm³. Phonon drag and polarons are left out, and whether the crystal can be so doped or so heated isn't calculated.", "The remaining notes are on the crystal's structure and ground state.", "The gap in r²SCAN+rVV10 is typically 20 to 30% too narrow, by our tests."], "caution": "Some of these results are doubtful; see the notes after them.", "structure": {"cell": {"a": 7.324, "c": 11.245}, "sites": [["In", "8b", 0, 0.234, 0], ["Se", "4a", 0, 0, 0.6066], ["S", "8b", 0, 0.2499, 0.2194]], "relaxed_in": "r²SCAN+rVV10", "starting_structure": "a calculated one, made by putting other elements into a structure from the Materials Project or the Crystallography Open Database and relaxing it with the learned potential PET-OMat"}, "values": {"net_doping_per_cm3": [1e+18, 1e+19, 1e+20, 1e+21], "seebeck_coefficient_microvolt_per_K": {"300 K": [-332, -150, -42, null], "600 K": [-423, -231, -82, null], "900 K": [-479, -284, -117, null]}, "seebeck_coefficient_with_scattering_by_density_of_states_microvolt_per_K": {"300 K": [-281, -109, -18, null], "600 K": [-368, -180, -41, null], "900 K": [-420, -226, -65, null]}, "seebeck_coefficient_by_axis_microvolt_per_K": {"a": {"300 K": [-332, -150, -42, null], "600 K": [-423, -232, -82, null], "900 K": [-479, -284, -118, null]}, "c": {"300 K": [-331, -150, -42, null], "600 K": [-423, -231, -82, null], "900 K": [-478, -284, -116, null]}}, "conductivity_over_relaxation_time_1e18_per_ohm_m_s": {"300 K": [0.095, 0.93, 7.7, null], "600 K": [0.089, 0.87, 7.5, null], "900 K": [0.082, 0.81, 7.1, null]}, "conductivity_over_relaxation_time_by_axis_1e18_per_ohm_m_s": {"a": {"300 K": [0.096, 0.94, 7.8, null], "600 K": [0.09, 0.88, 7.6, null], "900 K": [0.084, 0.82, 7.3, null]}, "c": {"300 K": [0.093, 0.9, 7.5, null], "600 K": [0.086, 0.85, 7.3, null], "900 K": [0.08, 0.79, 6.9, null]}}, "fermi_level_above_the_conduction_band_bottom_eV": {"300 K": [-0.03, 0.05, 0.25, null], "600 K": [-0.12, 0.01, 0.23, null], "900 K": [-0.24, -0.05, 0.21, null]}, "conductivity_mass_in_electron_masses": {"300 K": [0.3, 0.3, 0.36, null], "600 K": [0.32, 0.32, 0.38, null], "900 K": [0.34, 0.35, 0.39, null]}, "seebeck_mass_in_electron_masses": {"300 K": [0.28, 0.28, 0.3, null], "600 K": [0.29, 0.29, 0.31, null], "900 K": [0.3, 0.3, 0.31, null]}, "highest_power_factor_over_relaxation_time_1e10_W_per_m_K2_s": {"300 K": 2.1, "600 K": 5.7, "900 K": 10}, "doping_at_that_power_factor_per_cm3": {"300 K": 1e+19, "600 K": 4e+19, "900 K": 7e+19}, "seebeck_coefficient_at_that_power_factor_microvolt_per_K": {"300 K": -133, "600 K": -137, "900 K": -140}, "gap_of_these_bands_eV": 2.11}, "ground_state": {"method": "r²SCAN+rVV10", "program": "dft", "energy_above_hull_meV_per_atom": 70, "magnetic_order": "none"}, "notes_on_the_results": {"notes": ["The bands have a gap of 2.11 eV, against a gap of 2.16 eV without spin–orbit coupling.", "Within 0.3 eV of their bottom, the conduction bands have minima at Γ (one valley).", "A null Seebeck coefficient at one doping is where the Fermi level would lie over 0.5 eV beyond the gap, which wasn't calculated."], "on_the_method": {"known_error": "In our only tests with gaps over 1 eV in r²SCAN, on three oxides and TiCoSb, whose gaps reach 2.2 eV, it fell short of all 14 measured coefficients, typically by a third."}}, "run_times": {"this_property": ["r²SCAN single point, 2 runs (10 atoms): 10 s (32 k-points) and 17 s (5×5×5 k-mesh) on 4 vCPUs (AMD EPYC).", "r²SCAN single point with band energies, 2 runs (10 atoms, 32 k-points): 10 s (bands at 3 k-points) and 19 s (bands at 42 k-points) on 4 vCPUs (AMD EPYC).", "r²SCAN+SOC single point with band energies, 3 runs (10 atoms, 32 k-points): from 17 s (bands at 18 k-points) to 31 s (bands at 48 k-points) on 16 vCPUs (AMD EPYC), summing to 67 s.", "BoltzTraP2, band interpolation and Boltzmann transport (10 atoms, 18 bands, 61 irreducible k-points): 5 s on 4 vCPUs (Intel Xeon).", "BoltzTraP2, band interpolation and search for valleys (10 atoms, 18 bands, 61 irreducible k-points): 2 s on 4 vCPUs (Intel Xeon).", "Together these used 22 vCPU-minutes."]}}